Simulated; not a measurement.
{"formula": "GdVO4", "space_group": "I4_1/amd", "property": "core-level binding energy in X-ray photoemission", "of": {"line": "Gd 3d5/2"}, "method": {"name": "HSE06 without the valence electrons' spin–orbit coupling, with a core electron taken out of one atom in a supercell of 48 atoms, and the valence electrons relaxed (ΔSCF), but with at most seven electrons in that atom's 4f shell", "program": "The DFT code for the core holes, with the earlier builds' PAW data, and the DFT code for the rest", "known_error": "In our tests without moments, this calculation in HSE06 put 15 measured lines of elements past Ti too low by 0.4 to 2.8 eV. From a many-body calculation of the free atom, the DFT code estimates that HSE06 puts this level 5.1 eV (0.43%) too low, which isn't added."}, "notes": ["The spins were started in the crystal's antiferromagnetic order. The calculated moment on Gd, if it is real, would split the line into a multiplet. The hole's spin is lined up with it in the cheaper way, and only that one energy is given. Whether the hole leaves its atom in the same spin state isn't checked.", "Counted from the valence band's top, an energy tells as much of that top as of the atom's charge, and a spectrum that is counted from the Fermi level would lie higher.", "A real line of Gd is often split, since a hole can change the filling of the f shell or couple to it, and this gives only one energy for it.", "The energies are the calculation's own, with no measured line to set their scale. In the supercell, the DFT code's search for a lower state of the electrons was off. Satellites, vibrations and surfaces are left out.", "The remaining notes are on the crystal's structure and ground state.", "In a wide-gap oxide of Ti, V, Nb, Ta, Mo or W, the gap in r²SCAN is typically 0 to 15% below the measured edge of absorption, by our tests.", "r²SCAN can choose the wrong magnetic order, or give one to a crystal that really has none."], "structure": {"origin_choice": 2, "cell": {"a": 7.215, "c": 6.34}, "sites": [["Gd", "4a", 0, 0.75, 0.125], ["V", "4b", 0, 0.25, 0.375], ["O", "16h", 0, 0.0677, 0.2032]], "relaxed_in": "r²SCAN", "starting_structure": "a measured one from the Crystallography Open Database"}, "values": {"binding_energy_from_the_valence_band_top_eV": 1179.4, "counted_from": "the valence band's top"}, "ground_state": {"method": "r²SCAN", "program": "dft", "energy_above_hull_meV_per_atom": 0, "magnetic_order": "antiferromagnetic"}, "notes_on_the_results": {"notes": ["The 4f shell of the atom with the hole is limited to the seven electrons of Gd³⁺, as in the final state of the main line. The hole would otherwise draw in more. The limit also keeps the empty 4f orbitals out of ordinary bonding, which may make the energy a little too high.", "The same calculation in plain r²SCAN gives 1183.94 eV. Part of that difference is the core's own, and alike in all of the element's crystals.", "The hole leaves the supercell charged. The DFT code adds 0.54 eV for its periodic images, with the electrons' permittivity of 4.1 to 5.1 that it gives in PBEsol+U.", "The DFT code warns that the energy may depend on the supercell's size."]}, "run_times": {"this_property": ["HSE06 single point (12 atoms, 32 k-points, spin-polarised): 56 s on 16 vCPUs (AMD EPYC).", "PBEsol+U DFPT permittivity and Born charges with their ground state (12 atoms, 4×4×4 k-mesh, spin-polarised): 29 s on 16 vCPUs (AMD EPYC).", "pydefect, image-charge correction: 2 s on 4 vCPUs (AMD EPYC).", "r²SCAN single point (12 atoms, 32 k-points, spin-polarised): 24 s on 4 vCPUs (Intel Xeon).", "HSE06 ΔSCF core-level binding energy from a ground state and a core-hole run (48 atoms, 2×2×2 k-mesh, spin-polarised): 94 s on 16 vCPUs (Intel Xeon).", "r²SCAN ΔSCF core-level binding energy from a ground state and a core-hole run (48 atoms, 2×2×2 k-mesh, spin-polarised): 27 s on 16 vCPUs (Intel Xeon).", "Together these used 57 vCPU-minutes."]}}